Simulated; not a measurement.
{"formula": "TbDyS2Cl2", "space_group": "Pmm2", "property": "band gap", "method": {"name": "HSE06, without phonons or spin–orbit coupling", "program": "our DFT code", "known_error": "In our tests on six semiconductors with 4f electrons in the core, HSE06's gap was narrower than the measured one, mostly an edge of absorption, by 0.35 eV on average and by up to 0.6."}, "notes": ["Real 4f levels can lie within the gap, and absorb light below it.", "Coordinates of k are in the reciprocal axes of the conventional cell.", "The remaining notes are on the crystal's structure and ground state.", "Tb and Dy are calculated as trivalent, with their 4f electrons held in the core, so those moments and levels are left out. Their PAW files are pslibrary's, regenerated with an added f projector that was set by agreement with VASP."], "caution": "The crystal's structure or ground state is in some doubt; see the notes after the results.", "structure": {"cell": {"a": 4.003, "b": 5.343, "c": 7.423}, "sites": [["Tb", "1a", 0, 0, 0], ["Dy", "1d", 0.5, 0.5, 0.3153], ["S", "1b", 0, 0.5, 0.0632], ["S", "1c", 0.5, 0, 0.2548], ["Cl", "1b", 0, 0.5, 0.5512], ["Cl", "1c", 0.5, 0, 0.762]], "relaxed_in": "r²SCAN+rVV10", "starting_structure": "a calculated one from the Open Quantum Materials Database"}, "values": {"band_gap_eV": 3.77, "gap_type": "direct", "valence_top_at": "Γ", "conduction_bottom_at": "Γ", "least_direct_gap_eV": 3.77}, "ground_state": {"method": "r²SCAN+rVV10", "program": "our DFT code", "energy_above_hull_meV_per_atom": 27, "band_gap_eV": 3.14, "magnetic_order_without_4f_moments": "none"}, "notes_on_the_results": {"notes": ["The valence bands are as high at the zone-boundary point k = (0, 0, 0.5), to within 0.01 eV.", "The remaining notes are on the crystal's structure and ground state.", "The crystal's relaxation moved far from the starting structure."]}, "run_times": {"this_property": ["Our DFT code, HSE06 single point with band energies (6 atoms, 32 k-points, bands at 2 k-points): 31 s on 16 vCPUs (Intel Xeon)."]}}